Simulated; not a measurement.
{"formula": "SnSeS", "space_group": "P3m1", "property": "effective masses", "method": {"name": "r²SCAN+rVV10 without spin–orbit coupling or phonons, as the bare bands' conductivity masses, averaged over each edge's carriers at 300 K", "program": "The DFT code and BoltzTraP2 26.3.1", "known_error": "In our tests against HSE06 with spin–orbit coupling, r²SCAN's mean masses were 8% off for the electrons of 12 semiconductors and 13% off for the holes of nine, which were mostly too light."}, "notes": ["A carrier's mass is the harmonic mean over directions.", "The distance to the next band is the least at one k-point, among the states within 0.1 eV of the edge.", "Spin–orbit coupling on its heavy atoms can change the masses markedly.", "Coordinates of k are in the reciprocal axes of the conventional cell.", "The remaining notes are on the crystal's structure and ground state.", "The gap in r²SCAN+rVV10 is typically 20 to 30% too narrow, by our tests.", "With spin–orbit coupling a gap in r²SCAN+rVV10 is usually too narrow, so it needn't be nearer the real one than the gap without."], "values": {"electron_mass_mₑ": 0.4, "electron_masses_by_direction_mₑ": {"in the ab plane": 0.34, "along c": 0.67}, "electron_density_of_states_mass_mₑ": 1.5, "effective_density_of_conduction_states_at_300_K_per_cm3": 4.5e+19, "conduction_bottom_at": "near k = (0, 0.45, 0.33)", "distance_to_the_next_conduction_band_eV": 3.35, "hole_mass_mₑ": 1.0, "hole_masses_by_direction_mₑ": {"in the ab plane": 0.76, "along c": 4.1}, "hole_density_of_states_mass_mₑ": 5.8, "effective_density_of_valence_states_at_300_K_per_cm3": 3.5e+20, "valence_top_at": "near k = (0.09, 0, 0.24)", "distance_to_the_next_valence_band_eV": 0.0}, "structure": {"cell": {"a": 3.744, "c": 6.097}, "sites": [["Sn", "1a", 0, 0, 0], ["Se", "1b", "1/3", "2/3", 0.2611], ["S", "1c", "2/3", "1/3", 0.7624]], "relaxed_in": "r²SCAN+rVV10", "starting_structure": "a calculated one from the Materials Project"}, "ground_state": {"method": "r²SCAN+rVV10", "program": "dft", "energy_above_hull_meV_per_atom": 14, "magnetic_order": "none"}, "notes_on_the_results": {"notes": ["The remaining notes are on the crystal's structure and ground state.", "Another structure of this formula, one from OQMD in space group Pmn2_1, lies 9 meV per atom below the crystal."]}, "run_times": {"this_property": ["r²SCAN+rVV10 single point with band energies, 6 runs (3 atoms, 144 k-points): from 9 s (bands at 254 k-points) to 11 s (bands at 320 k-points) on 4 vCPUs (AMD EPYC), summing to 61 s.", "BoltzTraP2, band interpolation and Boltzmann transport (3 atoms, 4 bands, 586 irreducible k-points): 14 s on 4 vCPUs (AMD EPYC).", "Together these used 5.0 vCPU-minutes."]}}